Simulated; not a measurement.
{"subject": "A step of wet etching: the Si–O bond of Si(OH)₃–OSn(OH)₃, attacked in water by HF, with 3 further water molecules", "context": "The cluster is a free molecule that stands for one site of a silicate of Sn, with no lattice to hold it. A metal starts with at most four neighbours here, fewer than it has in many solids, and so may react far more easily than its film. Its levels include its uptake of water, which is taken to be fast, so they aren't like for like with a nonmetal's. It can take up only the case's own few waters, which it shares with any second metal, so it may still have too few. The etchant is met in dilute HF. Clusters and etchants are crossed systematically, so this needn't be a workable etch, and one step's rate isn't a film's etch rate.", "cluster_smiles": "[OH][Sn]([OH])([OH])[O:2][Si:1](O)(O)O", "etchant_smiles": "[FH:3]", "numbered_atoms": "1 is the centre, 2 leaves it, and 3 or an atom like it attacks. Protons on N, O, S and halogens are free to move, so the names are of the starting forms.", "total_charge": 0, "method": {"search": "A learned potential (OrbMol-v2), with a correction for the solvent that we fitted to DFT, searched at random for the complexes, intermediates and saddles, with protons passing directly or by way of the other molecules. It kept only paths on which the named etchant breaks the named bond, though a water may bind the centre too, and which leave the cluster's other bonds whole. So an attack by another of the molecules, on another bond or on a capping group may be faster. It also left out structures with a further bridge to a metal, which can be much lower. Most of that search ran on a quicker network that we taught to copy the potential, which then refined the lowest. A second search tried more of the waters on each metal, and other ways of sharing them and their protons, at the minima and saddles of the likelier paths, and a third did so again at those that then seemed to decide the barrier. DFT converged those that seemed clearly lower, and ωB97M-V chose among them. B3LYP-D4 binds each of a metal's ligands about 10 kJ/mol more weakly than ωB97M-V. That, and its liking for H₃O⁺, were then allowed for in choosing those forms, the paths and the side wells. All structures are closed shells, so no path by way of radicals, or of the solid's own electrons and holes, was searched.", "structures_and_vibrations": "B3LYP-D4 in PySCF, in a C-PCM continuum of water with SMD's radii (but at least 2 Å for metals), then converged the lowest candidates, followed each saddle downhill to both its ends by relaxations in short steps, and gave the vibrations, by differences of its forces. Its basis is def2-SVP on H to F, and def2-TZVP on heavier atoms without the main groups' f functions, with diffuse functions on N, chalcogens and halogens. Every structure, vibration and energy here is from DFT or beyond. ", "energies": "Final energies are single points by PySCF, in the def2-TZVPD basis with density fitting, in SMD's continuum of water at 25 °C, with SMD18's radii for Br and I and at least 2 Å for each metal. Elements past Kr have def2's scalar-relativistic core potentials, and there is no other relativity, no spin–orbit coupling and no counterpoise correction. The second continuum is C-PCM, with 1.2 times the van der Waals radii (1.32 Å for H, and at least 2.4 Å for metals) and no surface tensions. The values in a vacuum are on the same structures. There most ions with two or more negative charges don't bind their last electrons, which only the basis holds in. CCSD(T) is a composite estimate of its basis limit in a vacuum, with ωB97M-V's solvation energy added: Hartree–Fock in quadruple zeta, MP2's correlation extrapolated from triple and quadruple zeta (both by PySCF), and Psi4's DLPNO-CCSD(T) less its local MP2 in triple zeta, with its normal cut-offs, but for a tight one on pairs and looser ones on triples. The bases are jun-cc-pV(n+d)Z for H, B to F and Al to Cl, cc-pwCVnZ for the d block, and aug-cc-pwCVnZ less its highest diffuse shell for the heavier p block, with core potentials from Cu on. The d block's outer cores and the heavier p block's d shells are correlated, and other cores are frozen. On 14 small reactions of ours, the local approximation was 0.014 eV (0.6% of their mean size) from canonical CCSD(T) on average, and at most 0.04 eV (3%), and bound every complex a little too weakly.", "charges_and_bond_orders": "Charges, Wiberg's bond orders (both in intrinsic atomic orbitals) and frontier levels are ωB97M-V's in SMD. Atoms are numbered by their lines in that point's own structure, and angles are in degrees.", "free_energies": "A free energy adds to each method's energy the zero-point and thermal terms of a rigid rotor and harmonic oscillator, with Grimme's free-rotor entropy for soft modes, at 1 mol/L. Each state is the lowest arrangement that was found for it, with no symmetry number or entropy of conformers, so values are for one bond. Changes of conformer and of hydrogen bonds, the moves of protons away from an intermediate's centre or within the reactants' and products' complexes, and a metal's uptake of water are all taken to be fast.", "barriers_and_rates": "The barrier is the largest rise in free energy along the path, from the separate reactants, their complex, or any intermediate that is reached before that rise's top. B3LYP-D4, with estimated thermal terms, judges which minima off the path are so reached. But where such a minimum seemed deep enough to raise the barrier, and its way in lay within about 30 kJ/mol of that top, ωB97M-V at 25 °C settles it for all methods. Every method's barrier is along the path that is lowest by ωB97M-V, which needn't be its own lowest. Rates are Eyring's, with no tunnelling or recrossing. The continuum is that of pure water at 25 °C at every temperature, which is a rough stand-in for a hot or concentrated bath, and its own entropy is counted in the energy. Bringing molecules together costs a gas's entropy here, so a barrier from the separate reactants probably grows too fast with temperature, by roughly 15 kJ/mol in 100 K, and these rates give no reliable activation energy."}, "known_errors": "These calculations missed their check against measurements, in every method. On 31 measured rates of molecules in water, ωB97M-V's barriers are 13 kJ/mol (17%) off on average, which is over a hundredfold in rate. It orders 49 of 53 clearly different pairs of molecules' rates rightly, but its differences are about as far off as the measured ones are large. Against 19 etch rates of Si, Ge and their compounds, each taken as one site's barrier, it's 27 kJ/mol (30%) off, and orders only 16 of 21 clear pairs rightly, so it doesn't predict selectivities. Its 22 activation energies are 30 kJ/mol (51%) too low on average. No molecule tested an oxidation, fluoride's attack on Si, or any bond of Si or Ge but Si–O, and nothing tested HfO₂, ZrO₂, a low-k film or any III–V compound but AlN. For Si–O bonds, ωB97M-V's barriers are 13 kJ/mol (19%) too high on average for four methylsiloxanes with H₃O⁺ and OH⁻, but 30 (30%) too low against six etch rates of silica. In our own tests, three new searches in place of the one, with an earlier and less thorough way of following them up, moved 102 barriers by 4 kJ/mol (6%) on average, 13 of them by over 10, and by at most 26. Converging and vibrating the structures again in a triple-zeta basis on every atom moved 21 smaller cases' barriers by 1.2 kJ/mol (1.4%) on average, and by at most 4. The forces leave out the grid's response. Adding it, on a finer grid, moved 34 structures' free energies by 0.3 kJ/mol on average (0.4% of a typical barrier), and by at most 3.", "separate_reactants": {"about": "The zero of every level is the cluster alone at 1 mol/L, and the etchant together with its waters at 1 mol/L, each in the continuum. Its metal has taken up no more water there, so the other levels include any that it then binds.", "cluster": {"centre": "Si2", "centre's_charge": 1.94, "centre's_neighbours": [{"atoms": "Si2–O5", "group": "O(Sn), which leaves", "length_ang": 1.633, "bond_order": 0.76, "charge": -1.03, "hydrogen_bonds_accepted": 0}, {"atoms": "Si2–O1", "group": "OH", "length_ang": 1.639, "bond_order": 0.75, "charge": -0.93, "hydrogen_bonds_accepted": 0, "angle_from_the_leaving_atom": 109}, {"atoms": "Si2–O3", "group": "OH", "length_ang": 1.637, "bond_order": 0.74, "charge": -0.92, "hydrogen_bonds_accepted": 0, "angle_from_the_leaving_atom": 111}, {"atoms": "Si2–O4", "group": "OH", "length_ang": 1.636, "bond_order": 0.74, "charge": -0.92, "hydrogen_bonds_accepted": 0, "angle_from_the_leaving_atom": 112}], "highest_filled_eV": -11.236, "lowest_empty_eV": -0.272}, "etchant_with_its_waters": {"molecules": "HF + 3 H₂O", "highest_filled_eV": -11.694}}, "mechanism": "associative: the centre takes a new group, and the bond breaks afterwards", "lowest_path_found": [{"point": "the reactants' complex", "molecules": "SiSnH₁₁O₉⁺ + F⁻ + H₂O", "free_energy_at_25_C_kJ_per_mol": {"ωB97M-V": -42.7, "PBE0-D3(BJ)": -34.6, "r²SCAN-D4": -53.7, "LC-ωPBE-D3(BJ)": -40.7, "ωB97M-V in C-PCM": -40.0}, "energy_without_thermal_terms_by_ωB97M-V_kJ_per_mol": -117.6, "centre": "Si6", "centre's_charge": 1.92, "centre's_neighbours": [{"atoms": "Si6–O5", "group": "O(Sn), which leaves", "length_ang": 1.624, "bond_order": 0.78, "charge": -1.05, "hydrogen_bonds_accepted": 0}, {"atoms": "Si6–O7", "group": "OH", "length_ang": 1.646, "bond_order": 0.74, "charge": -0.95, "hydrogen_bonds_accepted": 0, "angle_from_the_leaving_atom": 109}, {"atoms": "Si6–O8", "group": "OH", "length_ang": 1.645, "bond_order": 0.73, "charge": -0.92, "hydrogen_bonds_accepted": 0, "angle_from_the_leaving_atom": 112}, {"atoms": "Si6–O9", "group": "OH", "length_ang": 1.633, "bond_order": 0.76, "charge": -0.95, "hydrogen_bonds_accepted": 0, "angle_from_the_leaving_atom": 111}]}, {"point": "saddle 1", "what": "Between the two ends of its descents, Si6–F10 forms.", "unstable_mode_per_cm": "154i", "that_mode_mostly_changes": ["Si6–F10"], "free_energy_at_25_C_kJ_per_mol": {"ωB97M-V": -9.9, "PBE0-D3(BJ)": 5.4, "r²SCAN-D4": -16.5, "LC-ωPBE-D3(BJ)": -3.5, "ωB97M-V in C-PCM": -14.5}, "energy_without_thermal_terms_by_ωB97M-V_kJ_per_mol": -90.1, "centre": "Si6", "centre's_charge": 1.89, "centre's_neighbours": [{"atoms": "Si6–O5", "group": "O(Sn), which leaves", "length_ang": 1.63, "bond_order": 0.77, "charge": -1.04, "hydrogen_bonds_accepted": 0}, {"atoms": "Si6–O7", "group": "OH", "length_ang": 1.656, "bond_order": 0.74, "charge": -0.91, "hydrogen_bonds_accepted": 0, "angle_from_the_leaving_atom": 121}, {"atoms": "Si6–O8", "group": "OH", "length_ang": 1.708, "bond_order": 0.6, "charge": -0.89, "hydrogen_bonds_accepted": 1, "angle_from_the_leaving_atom": 96}, {"atoms": "Si6–O9", "group": "OH", "length_ang": 1.685, "bond_order": 0.66, "charge": -0.89, "hydrogen_bonds_accepted": 1, "angle_from_the_leaving_atom": 115}, {"atoms": "Si6–F10", "group": "F", "length_ang": 2.073, "bond_order": 0.27, "charge": -0.65, "hydrogen_bonds_accepted": 1, "angle_from_the_leaving_atom": 88}]}, {"point": "intermediate 1", "what": "an adduct", "molecules": "SiSnH₁₁O₉F + H₂O", "free_energy_at_25_C_kJ_per_mol": {"ωB97M-V": -17.0, "PBE0-D3(BJ)": -2.8, "r²SCAN-D4": -25.1, "LC-ωPBE-D3(BJ)": -11.4, "ωB97M-V in C-PCM": -21.3}, "energy_without_thermal_terms_by_ωB97M-V_kJ_per_mol": -100.4, "centre": "Si6", "centre's_charge": 1.89, "centre's_neighbours": [{"atoms": "Si6–O5", "group": "O(Sn), which leaves", "length_ang": 1.649, "bond_order": 0.73, "charge": -1.05, "hydrogen_bonds_accepted": 0}, {"atoms": "Si6–O7", "group": "OH", "length_ang": 1.794, "bond_order": 0.51, "charge": -0.87, "hydrogen_bonds_accepted": 1, "angle_from_the_leaving_atom": 93}, {"atoms": "Si6–O8", "group": "OH", "length_ang": 1.705, "bond_order": 0.64, "charge": -0.89, "hydrogen_bonds_accepted": 1, "angle_from_the_leaving_atom": 115}, {"atoms": "Si6–O9", "group": "OH", "length_ang": 1.675, "bond_order": 0.72, "charge": -0.91, "hydrogen_bonds_accepted": 0, "angle_from_the_leaving_atom": 121}, {"atoms": "Si6–F10", "group": "F", "length_ang": 1.766, "bond_order": 0.44, "charge": -0.62, "hydrogen_bonds_accepted": 1, "angle_from_the_leaving_atom": 92}]}, {"point": "saddle 2", "what": "Between the two ends of its descents, H16 moves from O4 to O11 and H20 moves from O11 to O5.", "unstable_mode_per_cm": "478i", "that_mode_mostly_changes": ["O4–H16", "O11–H16", "O5–H20"], "free_energy_at_25_C_kJ_per_mol": {"ωB97M-V": 3.6, "PBE0-D3(BJ)": 11.8, "r²SCAN-D4": -14.1, "LC-ωPBE-D3(BJ)": 5.1, "ωB97M-V in C-PCM": -1.7}, "energy_without_thermal_terms_by_ωB97M-V_kJ_per_mol": -74.0, "centre": "Si6", "centre's_charge": 1.9, "centre's_neighbours": [{"atoms": "Si6–O5", "group": "O(Sn), which leaves", "length_ang": 1.731, "bond_order": 0.58, "charge": -1.0, "hydrogen_bonds_accepted": 1}, {"atoms": "Si6–O7", "group": "OH", "length_ang": 1.701, "bond_order": 0.64, "charge": -0.87, "hydrogen_bonds_accepted": 1, "angle_from_the_leaving_atom": 92}, {"atoms": "Si6–O8", "group": "OH", "length_ang": 1.702, "bond_order": 0.64, "charge": -0.87, "hydrogen_bonds_accepted": 1, "angle_from_the_leaving_atom": 91}, {"atoms": "Si6–O9", "group": "OH", "length_ang": 1.676, "bond_order": 0.71, "charge": -0.92, "hydrogen_bonds_accepted": 0, "angle_from_the_leaving_atom": 90}, {"atoms": "Si6–F10", "group": "F", "length_ang": 1.753, "bond_order": 0.47, "charge": -0.66, "hydrogen_bonds_accepted": 0, "angle_from_the_leaving_atom": 180}], "other_changing_bonds": [{"atoms": "O4–H16", "length_ang": 1.333, "bond_order": 0.32}, {"atoms": "O5–H20", "length_ang": 1.417, "bond_order": 0.25}, {"atoms": "O11–H16", "length_ang": 1.117, "bond_order": 0.52}, {"atoms": "O11–H20", "length_ang": 1.079, "bond_order": 0.57}]}, {"point": "intermediate 2", "what": "an adduct", "molecules": "SiSnH₁₁O₉F + H₂O", "free_energy_at_25_C_kJ_per_mol": {"ωB97M-V": -39.1, "PBE0-D3(BJ)": -22.2, "r²SCAN-D4": -43.5, "LC-ωPBE-D3(BJ)": -31.8, "ωB97M-V in C-PCM": -45.3}, "energy_without_thermal_terms_by_ωB97M-V_kJ_per_mol": -123.0, "centre": "Si6", "centre's_charge": 1.93, "centre's_neighbours": [{"atoms": "Si6–O5", "group": "OH(Sn), which leaves", "length_ang": 1.814, "bond_order": 0.46, "charge": -0.85, "hydrogen_bonds_accepted": 0}, {"atoms": "Si6–O7", "group": "OH", "length_ang": 1.684, "bond_order": 0.66, "charge": -0.86, "hydrogen_bonds_accepted": 2, "angle_from_the_leaving_atom": 87}, {"atoms": "Si6–O8", "group": "OH", "length_ang": 1.665, "bond_order": 0.72, "charge": -0.92, "hydrogen_bonds_accepted": 0, "angle_from_the_leaving_atom": 88}, {"atoms": "Si6–O9", "group": "OH", "length_ang": 1.685, "bond_order": 0.66, "charge": -0.87, "hydrogen_bonds_accepted": 1, "angle_from_the_leaving_atom": 89}, {"atoms": "Si6–F10", "group": "F", "length_ang": 1.711, "bond_order": 0.51, "charge": -0.65, "hydrogen_bonds_accepted": 0, "angle_from_the_leaving_atom": 179}]}, {"point": "saddle 3", "what": "Between the two ends of its descents, Si6–O5 breaks.", "unstable_mode_per_cm": "139i", "that_mode_mostly_changes": ["O5–Si6"], "free_energy_at_25_C_kJ_per_mol": {"ωB97M-V": -21.4, "PBE0-D3(BJ)": -5.2, "r²SCAN-D4": -27.5, "LC-ωPBE-D3(BJ)": -11.1, "ωB97M-V in C-PCM": -25.9}, "energy_without_thermal_terms_by_ωB97M-V_kJ_per_mol": -101.7, "centre": "Si6", "centre's_charge": 1.95, "centre's_neighbours": [{"atoms": "Si6–O5", "group": "OH(Sn), which leaves", "length_ang": 2.284, "bond_order": 0.22, "charge": -0.88, "hydrogen_bonds_accepted": 0}, {"atoms": "Si6–O7", "group": "OH", "length_ang": 1.623, "bond_order": 0.79, "charge": -0.94, "hydrogen_bonds_accepted": 0, "angle_from_the_leaving_atom": 86}, {"atoms": "Si6–O8", "group": "OH", "length_ang": 1.644, "bond_order": 0.75, "charge": -0.91, "hydrogen_bonds_accepted": 0, "angle_from_the_leaving_atom": 82}, {"atoms": "Si6–O9", "group": "OH", "length_ang": 1.669, "bond_order": 0.68, "charge": -0.87, "hydrogen_bonds_accepted": 1, "angle_from_the_leaving_atom": 81}, {"atoms": "Si6–F10", "group": "F", "length_ang": 1.648, "bond_order": 0.56, "charge": -0.62, "hydrogen_bonds_accepted": 0, "angle_from_the_leaving_atom": 176}]}, {"point": "the products' complex", "molecules": "SnH₈O₆ + SiH₃O₃F + H₂O", "free_energy_at_25_C_kJ_per_mol": {"ωB97M-V": -43.8, "PBE0-D3(BJ)": -34.9, "r²SCAN-D4": -53.5, "LC-ωPBE-D3(BJ)": -35.6, "ωB97M-V in C-PCM": -48.0}, "energy_without_thermal_terms_by_ωB97M-V_kJ_per_mol": -115.4, "centre": "Si6", "centre's_charge": 1.99, "centre's_neighbours": [{"atoms": "Si6–O5", "group": "OH(Sn), which leaves", "length_ang": 3.55, "bond_order": 0, "charge": -0.86, "hydrogen_bonds_accepted": 2}, {"atoms": "Si6–O7", "group": "OH", "length_ang": 1.627, "bond_order": 0.77, "charge": -0.95, "hydrogen_bonds_accepted": 0}, {"atoms": "Si6–O8", "group": "OH", "length_ang": 1.627, "bond_order": 0.77, "charge": -0.95, "hydrogen_bonds_accepted": 0}, {"atoms": "Si6–O9", "group": "OH", "length_ang": 1.625, "bond_order": 0.77, "charge": -0.95, "hydrogen_bonds_accepted": 0}, {"atoms": "Si6–F10", "group": "F", "length_ang": 1.606, "bond_order": 0.62, "charge": -0.59, "hydrogen_bonds_accepted": 0}]}], "barrier": {"at_25_C_kJ_per_mol": {"ωB97M-V": 46.3, "PBE0-D3(BJ)": 46.3, "r²SCAN-D4": 39.6, "LC-ωPBE-D3(BJ)": 45.8}, "range_over_the_methods_kJ_per_mol": 8.0, "that_range_as_percent_of_ωB97M-V's_barrier": 17, "by_ωB97M-V_it_runs": "from the reactants' complex to saddle 2", "its_parts_by_ωB97M-V_kJ_per_mol": {"energy_in_a_vacuum": -14.3, "the_continuum": 57.9, "zero_point_energy": -3.5, "thermal_enthalpy": -5.3, "minus_T_times_entropy": 11.5}, "the_same_rise_by_the_structures'_B3LYP-D4_kJ_per_mol": 56.4}, "rates": [{"celsius": 25, "barrier_by_ωB97M-V_kJ_per_mol": 46.3, "log10_of_the_rate_per_second_with_1_mol_per_L_of_etchant": {"ωB97M-V": 4.7, "PBE0-D3(BJ)": 4.7, "r²SCAN-D4": 5.8, "LC-ωPBE-D3(BJ)": 4.8, "ωB97M-V in C-PCM": 6.1}}, {"celsius": 80, "barrier_by_ωB97M-V_kJ_per_mol": 48.1, "log10_of_the_rate_per_second_with_1_mol_per_L_of_etchant": {"ωB97M-V": 5.7, "PBE0-D3(BJ)": 5.7, "r²SCAN-D4": 6.7, "LC-ωPBE-D3(BJ)": 5.8, "ωB97M-V in C-PCM": 6.9}}], "net_reaction": {"about": "That bond's reaction with the neutral reagent, between separate molecules in the continuum with no explicit water, each at 1 mol/L but for water, which is pure. Against eight measured equilibria, ωB97M-V's net reactions are 28 kJ/mol (109%) too favourable for the four in which HF replaces a borate's OH, and 6 (47%) off on average for the rest. Against the NBS tables (Wagman et al., J. Phys. Chem. Ref. Data 11, Suppl. 2, 1982), ωB97M-V in SMD hydrates a lone HF 14 kJ/mol (43%) too weakly, and a water 4 kJ/mol (16%) too strongly, which by itself makes the side with HF too high.", "smiles": "F + O[Si](O)(O)[O][Sn]([OH])([OH])[OH] >> O[Si](O)(O)F + [OH][Sn]([OH])([OH])[OH]", "free_energy_at_25_C_kJ_per_mol": {"ωB97M-V": -40.5, "PBE0-D3(BJ)": -38.7, "r²SCAN-D4": -43.3, "LC-ωPBE-D3(BJ)": -37.7, "CCSD(T)": -40.5, "ωB97M-V in C-PCM": -37.1}, "energy_without_thermal_terms_by_ωB97M-V_kJ_per_mol": -19.6}, "other_saddles_or_held_points": {"about": "These are the structures' own B3LYP-D4 energies, with no thermal terms, above the reactants' complex. None is on the paths above.", "list": [{"between": ["intermediate 1", "an adduct"], "is_a_saddle": true, "energy_kJ_per_mol": 38.9, "changing_bonds_ang": ["O–H 1.21", "O–H 1.21"]}, {"between": ["intermediate 2", "an adduct"], "is_a_saddle": true, "energy_kJ_per_mol": 49.8, "changing_bonds_ang": ["O–H 1.16", "O–H 1.25"]}, {"between": ["an adduct", "an adduct"], "is_a_saddle": true, "energy_kJ_per_mol": 66.1, "changing_bonds_ang": ["O–H 1.29", "O–H 1.04", "O–H 1.14", "O–H 1.51"]}, {"between": ["the reactants' complex", "intermediate 2"], "is_a_saddle": true, "energy_kJ_per_mol": 71.6, "changing_bonds_ang": ["Si–F 2.25"]}, {"between": ["an adduct", "a side reaction's product"], "is_a_saddle": true, "energy_kJ_per_mol": 71.9, "changing_bonds_ang": ["O–H 1.26", "Si–O 2.02", "O–H 1.17"]}, {"between": ["the reactants' complex", "an adduct"], "is_a_saddle": true, "energy_kJ_per_mol": 77.5, "changing_bonds_ang": ["O–H 1.06", "Si–F 2.27", "O–H 1.46"]}, {"between": ["intermediate 2", "an adduct"], "is_a_saddle": true, "energy_kJ_per_mol": 81.4, "changing_bonds_ang": ["O–H 1.62", "O–H 1.21", "O–H 1.20"]}]}, "starts_in_the_search": 9823, "series": ["Si(OH)₃ bound to a metal through O, in which what changes is the group that leaves", "Si(OH)₃–OSn(OH)₃ with each etchant"], "structures_ang": {"the separate cluster": ["O 0.504 0.751 -1.901", "Si 0.842 1.477 -0.471", "O 2.439 1.799 -0.317", "O 0.208 2.984 -0.417", "O 0.300 0.541 0.753", "Sn -0.671 -1.180 0.846", "O -0.505 -1.707 -1.067", "O -2.489 -0.993 1.578", "O 0.161 -2.402 2.144", "H 0.115 -0.151 -1.858", "H 3.061 1.056 -0.338", "H -0.752 3.082 -0.500", "H -1.252 -2.238 -1.394", "H -3.032 -0.382 1.050", "H 1.071 -2.635 1.892"], "the reactants' complex": ["O -0.257 -0.680 2.173", "Sn 1.019 0.249 0.701", "O 2.482 -0.169 2.006", "O 2.090 1.199 -0.744", "O -0.719 0.719 -0.181", "Si -1.167 0.909 -1.731", "O 0.146 1.344 -2.623", "O -2.338 2.052 -1.902", "O -1.883 -0.439 -2.313", "F -0.966 -2.567 -1.122", "O -2.097 -2.158 1.190", "O 1.122 -1.684 -0.249", "O 0.683 2.137 1.839", "H 0.214 -1.207 2.841", "H 3.326 0.205 1.703", "H 2.970 0.812 -0.877", "H 0.991 1.332 -2.107", "H -2.079 2.977 -1.784", "H 0.233 -2.085 -0.652", "H -1.020 -1.266 1.799", "H -1.752 -2.355 0.276", "H -2.919 -1.661 1.059", "H 1.812 -1.756 -0.929", "H -1.567 -1.296 -1.917", "H 1.487 2.563 2.184", "H 0.187 2.825 1.359"], "saddle 1": ["O -0.681 -2.440 0.176", "Sn 0.652 -1.110 -0.899", "O -1.241 0.000 -1.407", "O 2.301 -2.186 -0.501", "O 0.712 0.039 0.732", "Si 0.209 1.534 1.140", "O 1.094 2.475 2.177", "O -0.953 1.039 2.289", "O -0.893 2.237 0.076", "F 1.567 2.271 -0.242", "O -2.192 -1.276 1.879", "O 0.217 -2.013 -2.636", "O 1.734 0.488 -1.926", "H -1.236 -2.991 -0.402", "H -1.293 0.889 -0.962", "H 2.717 -1.886 0.322", "H 1.832 2.922 1.737", "H -1.464 1.743 2.713", "H -0.463 2.805 -0.582", "H -2.211 -1.752 2.723", "H -1.755 -0.398 2.075", "H -1.303 -1.991 0.866", "H 0.939 -2.610 -2.892", "H -1.382 0.149 -2.357", "H 1.372 0.749 -2.790", "H 1.720 1.313 -1.308"], "intermediate 1": ["O 1.724 1.103 2.523", "Sn 1.344 0.214 0.759", "O 3.248 -0.317 0.396", "O 1.535 2.033 -0.434", "O -0.627 0.514 0.741", "Si -1.738 0.701 -0.463", "O -0.834 2.062 -1.205", "O -1.454 -0.217 -1.871", "O -3.102 1.646 -0.231", "F -2.704 -0.642 0.155", "O -1.372 -2.712 1.167", "O 0.963 -1.738 1.635", "O 1.062 -0.854 -1.211", "H 0.920 1.509 2.884", "H 3.834 0.060 1.072", "H 0.589 2.149 -0.868", "H -1.027 2.227 -2.139", "H -1.948 -1.050 -1.894", "H 1.641 -2.404 1.432", "H -1.357 -3.393 0.476", "H -1.894 -1.965 0.785", "H 2.192 1.980 -1.149", "H 0.049 -2.154 1.429", "H -2.957 2.569 -0.483", "H 1.740 -0.646 -1.876", "H 0.173 -0.674 -1.631"], "saddle 2": ["O -2.500 2.270 0.540", "Sn -1.165 0.763 0.659", "O -2.154 -0.139 -1.126", "O -0.011 1.672 2.160", "O 0.362 -0.556 0.362", "Si 1.094 -1.326 -1.005", "O -0.395 -1.977 -1.505", "O 1.549 0.180 -1.652", "O 2.121 -2.169 0.018", "F 1.847 -2.099 -2.387", "O 1.733 0.007 2.331", "O -0.018 2.019 -0.765", "O -2.290 -0.421 1.851", "H -3.366 1.973 0.863", "H -1.578 -0.918 -1.417", "H 1.017 0.861 2.414", "H -0.348 -2.473 -2.336", "H 1.967 0.143 -2.525", "H 2.746 -2.737 -0.453", "H 1.267 -0.381 1.439", "H -0.531 1.860 2.957", "H 2.605 0.358 2.082", "H 0.649 1.415 -1.232", "H -2.239 0.455 -1.891", "H -0.548 2.458 -1.451", "H -1.814 -1.237 2.068"], "intermediate 2": ["O -0.202 -1.235 -2.327", "Sn 0.326 0.721 -1.461", "O 0.124 1.763 -3.179", "O -1.582 0.928 -0.885", "O 0.726 -0.317 0.401", "Si 0.062 -0.204 2.085", "O -1.415 -0.708 1.451", "O 1.232 -1.294 2.546", "O 0.391 1.448 2.064", "F -0.589 -0.101 3.664", "O -1.422 -2.628 -0.514", "O 2.280 0.351 -1.786", "O 0.810 2.531 -0.262", "H 0.562 -1.739 -2.656", "H -0.793 2.052 -3.304", "H -1.760 0.369 -0.103", "H -2.140 -0.741 2.093", "H 1.225 -1.516 3.488", "H 2.534 0.633 -2.679", "H -0.689 -1.834 -1.661", "H -2.341 -2.832 -0.746", "H -1.475 -1.977 0.228", "H 1.609 -0.718 0.373", "H 0.093 1.942 2.842", "H 1.723 2.845 -0.376", "H 0.711 2.261 0.705"], "saddle 3": ["O 0.141 -1.134 -2.503", "Sn 0.215 0.675 -1.218", "O -0.551 1.896 -2.633", "O -1.613 0.064 -0.489", "O 0.950 -0.425 0.372", "Si 0.350 -0.371 2.575", "O -1.175 -0.533 2.042", "O 1.350 -1.674 2.638", "O 1.033 1.145 2.440", "F 0.041 -0.332 4.193", "O -1.810 -2.487 -1.380", "O 2.120 0.979 -1.818", "O 0.339 2.389 0.204", "H 0.995 -1.585 -2.613", "H -1.521 1.856 -2.650", "H -2.332 0.688 -0.680", "H -1.388 -0.327 1.089", "H 1.619 -2.045 1.785", "H 2.144 1.547 -2.605", "H -0.518 -1.814 -2.156", "H -1.934 -1.620 -0.918", "H -1.541 -3.110 -0.688", "H 1.920 -0.399 0.328", "H 1.048 1.661 3.262", "H 0.594 2.045 1.110", "H -0.476 2.909 0.313"], "the products' complex": ["O 1.203 2.373 1.636", "Sn 0.790 0.709 0.139", "O -1.442 1.089 -2.816", "O -0.990 0.582 1.097", "O 0.183 -0.552 -1.380", "Si -1.154 -2.905 0.918", "O -1.134 -2.761 -0.702", "O -2.072 -1.771 1.638", "O 0.333 -3.009 1.564", "F -1.870 -4.310 1.222", "O -0.154 2.427 -0.956", "O 2.582 1.240 -0.613", "O 1.553 -0.669 1.429", "H 2.147 2.575 1.764", "H -0.965 0.317 -2.417", "H -1.636 1.217 0.751", "H -0.650 -1.950 -1.038", "H -1.745 -0.837 1.482", "H 2.488 1.663 -1.481", "H 0.837 2.213 2.524", "H -0.709 2.083 -1.724", "H 0.476 3.070 -1.325", "H 0.937 -0.804 -1.938", "H 0.863 -2.156 1.548", "H -2.382 0.941 -2.627", "H 2.510 -0.774 1.303"]}, "run_times": ["search by a learned potential (OrbMol-v2) plus a model of solvation (26 atoms): 829 s on 32 vCPUs (AMD EPYC).", "convergence of saddles, with the descents to their ends, by B3LYP-D4 in C-PCM water, in PySCF, 16 runs (26 atoms): 511 to 3,016 s each on 8 vCPUs (AMD EPYC, Intel Xeon).", "relaxation of the lowest candidates by B3LYP-D4 in C-PCM water, in PySCF, 6 runs (15 to 26 atoms): 231 to 646 s each on 8 vCPUs (AMD EPYC).", "search by a learned potential (OrbMol-v2) plus a model of solvation, 5 runs (11 to 26 atoms): 125 to 1,975 s each on 16 vCPUs (AMD EPYC).", "vibrations by B3LYP-D4 in C-PCM water, in PySCF, 9 runs (26 atoms): 424 to 702 s each on 32 vCPUs (AMD EPYC, Intel Xeon).", "def2-TZVPD single points in PySCF, in four functionals in SMD water, and in ωB97M-V also in C-PCM and a vacuum, 14 runs (26 atoms): 447 to 816 s each on 8 vCPUs (AMD EPYC, Intel Xeon).", "vibrations by B3LYP-D4 in C-PCM water, in PySCF (15 atoms): 227 s on 16 vCPUs (AMD EPYC).", "relaxation of the lowest candidates by B3LYP-D4 in C-PCM water, in PySCF, 8 runs (2 to 11 atoms): 12 to 117 s each on 4 vCPUs (AMD EPYC, Intel Xeon).", "vibrations by B3LYP-D4 in C-PCM water, in PySCF, 5 runs (2 to 11 atoms): 7 to 149 s each on 4 vCPUs (AMD EPYC, Intel Xeon).", "def2-TZVPD single points in PySCF, in four functionals in SMD water, and in ωB97M-V also in C-PCM and a vacuum, 6 runs (2 to 15 atoms): 11 to 347 s each on 4 vCPUs (AMD EPYC, Intel Xeon).", "search by a learned potential (OrbMol-v2) plus a model of solvation, 3 runs (2 to 9 atoms): 11 to 143 s each on 4 vCPUs (AMD EPYC)."]}